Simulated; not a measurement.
{"formula": "Ba2MgIn2Bi4", "space_group": "C2/m", "property": "orbital make-up of the electronic states", "method": {"name": "r²SCAN+rVV10, with Löwdin's projections of the states", "program": "our DFT code", "known_error": "In our tests on 61 crystals, our DFT code and VASP agreed within 0.05 eV on a centre and 1 point on a share nine times in ten, but another choice of orbitals often changes a share by 10 to 60% of itself, and typically moves a centre by 0.1 eV, or by 0.3 for an early metal's d and 0.7 for a metal's p."}, "notes": ["Our DFT code projects the states on free atoms' orbitals, made orthogonal by Löwdin's method, and our own script averages over energy, so counts and shares are approximate.", "A shell's centre is the mean energy of the middle 80% of its filled states, over all its element's atoms, and its marks are the means around their 10% and 90% points. Its count includes its share of the bonds, so a formally empty shell has one too.", "Energies are from the Fermi level, and states are counted down to −17 eV. A shell may have gaps between its marks, so its centre is a mean and needn't be a level. Weight in a distant band can pull a mark far out, and the centre too.", "Densities of states are of both spins, and are converged to about 5%, except beside narrow peaks and in dips. Those at the Fermi level are averaged over about 0.1 eV, so beside a steep edge they take in its tail.", "The rest of the states lies in shells that aren't named, such as most elements' outer s, or in no orbital, as between the atoms. Most metals' empty p shells aren't projected on, so their neighbours' counts and shares take in part of that weight.", "The empty d shell of Ba is projected on for the shares, and not for the counts.", "The d shell of Ba is wide enough to take in part of the neighbours' states, so its weight at the Fermi level can be too high.", "These states are calculated without spin–orbit coupling, which would split Ba 5p, Bi 6p and In 5p."], "structure": {"cell": {"a": 17.129, "b": 5.218, "c": 7.186, "beta": 110.75}, "sites": [["Ba", "4i", 0.1325, 0, 0.6167], ["Mg", "2a", 0, 0, 0], ["In", "4i", 0.3356, 0, 0.0021], ["Bi", "4i", 0.2014, 0, 0.2081], ["Bi", "4i", 0.4886, 0, 0.7321]], "relaxed_in": "r²SCAN+rVV10", "starting_structure": "a calculated one from the Alexandria database"}, "values": {"filled_shells": {"Ba 5p": {"electrons_per_atom": 6.0, "centre_eV": -14.51, "lower_mark_eV": -14.7, "upper_mark_eV": -14.1}, "In 5s": {"electrons_per_atom": 1.4, "centre_eV": -5.61, "lower_mark_eV": -9.4, "upper_mark_eV": -1.6}, "In 5p": {"electrons_per_atom": 2.0, "centre_eV": null, "lower_mark_eV": null, "upper_mark_eV": -1.3}, "Bi 6s": {"electrons_per_atom": 1.8, "centre_eV": -11.09, "lower_mark_eV": -11.9, "upper_mark_eV": -7.5}, "Bi 6p": {"electrons_per_atom": 4.0, "centre_eV": -2.57, "lower_mark_eV": -5.3, "upper_mark_eV": -1.1}}, "states_at_the_fermi_level_per_eV_per_atom": 0.24, "mean_states_per_eV_per_atom_in_ranges_from_the_fermi_level": {"−1.5 to 0 eV": 0.34, "−0.3 to 0 eV": 0.21, "0 to 0.3 eV": 0.27, "0 to 1.5 eV": 0.47}, "shares_at_the_fermi_level_percent": {"Bi 6p": 37, "In 5p": 18, "Ba 5d": 17, "In 5s": 13, "Bi 6s": 4, "the rest": 10}, "states_at_the_fermi_level_per_eV_per_atom_of_its_element": {"Ba 5d": 0.18, "In 5s": 0.14, "In 5p": 0.2, "Bi 6s": 0.022, "Bi 6p": 0.2}}, "ground_state": {"method": "r²SCAN+rVV10", "program": "our DFT code", "energy_above_hull_meV_per_atom": 45, "magnetic_order": "none"}, "notes_on_the_results": {"notes": ["Part of In 5p lies far down, among the s bands, which pull its lower mark down to −11.6 eV, and can pull its centre too, which comes out at −4.24 eV, so neither is given as a value.", "Within 1.5 eV of the Fermi level the density of states, per eV and atom and averaged over about 0.1 eV, is highest (0.80) at −1.45 eV. Within 1.5 eV of the Fermi level it is lowest (0.14) at −0.50 eV."]}, "run_times": {"this_property": ["Our DFT code, r²SCAN+rVV10 single point with density of states, 2 runs (9 atoms, 294 k-points, 1,690-point k-mesh for the density of states): 66 to 70 s each on 16 vCPUs (AMD EPYC).", "Of these, the runs added for the analysis of the shells (methods run: r²SCAN+rVV10) used 19 vCPU-minutes.", "Of these, the runs added for the analysis of the Fermi level (methods run: r²SCAN+rVV10) used 18 vCPU-minutes.", "A calculation may also rest on runs that weren't added for it."]}}